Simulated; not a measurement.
{"formula": "W5RhIr4", "space_group": "P4/mmm", "property": "relaxed structure and formation energy", "method": {"name": "r²SCAN", "program": "dft", "known_error": "On alloys and other crystals with few anions or none in our tests, it missed measured formation enthalpies by 0.05 eV per atom and volumes by 1.5% on average. Its competing phases and elements may have used any of our builds. Put on one zero, their energies agreed within 0.13 meV per atom in nine of ten, but about one magnetic run in fifty ended in another state."}, "notes": ["A learned potential took the relaxation's first steps, and DFT finished it. No distortion of lower symmetry was looked for, except any that an order of spins or orbitals brings, so the crystal may be unstable against one.", "The values with spin–orbit coupling rest on a further run, with no atom moved. All the others leave it out.", "The hull is built from a list of measured and predicted phases of these elements, in the same method. Most of those were relaxed by a learned potential and then loosely by DFT, which in a few left the potential's cell as it was.", "In our tests the cohesive energies of 22 transition metals missed by 0.4 eV per atom on average, and a compound carries its elements' errors in proportion.", "The states at the Fermi level are averaged over about 0.1 eV.", "A label such as W1 counts that element's sites, in the structure's order.", "The formation energy is relative to bcc W, fcc Rh and fcc Ir.", "Our list of phases has no other structure of this formula, so none was compared."], "structure": {"cell": {"a": 2.757, "c": 19.524}, "sites": [["W", "1a", 0, 0, 0], ["W", "2g", 0, 0, 0.2003], ["W", "2g", 0, 0, 0.4004], ["Rh", "1d", 0.5, 0.5, 0.5], ["Ir", "2h", 0.5, 0.5, 0.1002], ["Ir", "2h", 0.5, 0.5, 0.3006]], "relaxed_in": "r²SCAN", "before_relaxation": {"source": "a calculated one from the Alexandria database", "space_group": "P4/mmm", "cell": {"a": 2.775, "c": 19.71}, "sites": [["W", "1a", 0, 0, 0], ["W", "2g", 0, 0, 0.2001], ["W", "2g", 0, 0, 0.4001], ["Rh", "1d", 0.5, 0.5, 0.5], ["Ir", "2h", 0.5, 0.5, 0.1001], ["Ir", "2h", 0.5, 0.5, 0.3007]]}}, "values": {"formation_energy_eV_per_atom": -0.266, "energy_above_hull_meV_per_atom": 14, "cohesive_energy_eV_per_atom": 7.64, "band_gap_eV": 0.0, "states_at_fermi_level_per_eV_per_atom": 0.4, "unenhanced_sommerfeld_coefficient_mJ_per_K2_per_mol_of_atoms": 0.95, "density_g_per_cm3": 20.04, "volume_Å3_per_atom": 14.84, "magnetic_order": "none", "formation_energy_with_spin_orbit_eV_per_atom": -0.257, "band_gap_with_spin_orbit_eV": 0.0, "states_at_fermi_level_with_spin_orbit_per_eV_per_atom": 0.42, "dimensions_of_bonding": 3, "is_polar": false, "nearest_neighbours_Å": {"W–Rh": 2.75, "Ir–Ir": 2.76, "W–Ir": 2.76, "W–W": 2.76}, "neighbours": {"W1": "4 W at 2.76 Å and 8 Ir at 2.76 Å [cuboctahedron]", "W2": "4 W at 2.76 Å and 8 Ir at 2.76 Å [cuboctahedron]", "W3": "4 Rh at 2.75 Å, 4 Ir at 2.76 Å and 4 W at 2.76 Å [cuboctahedron]", "Rh": "8 W at 2.75 Å and 4 Rh at 2.76 Å [cuboctahedron]", "Ir1": "4 Ir at 2.76 Å and 8 W at 2.76 Å [cuboctahedron]", "Ir2": "8 W at 2.76 Å and 4 Ir at 2.76 Å [cuboctahedron]"}, "shortest_distances_of_other_pairs_Å": {"Rh–Ir": 3.89}, "lowest_mixture_of_other_formulas": [{"formula": "WIr", "space_group": "Pmma", "share_of_atoms": 0.8, "formation_energy_eV_per_atom": -0.301, "structure_is_from": "the Materials Project"}, {"formula": "WRh2", "space_group": "Pnma", "share_of_atoms": 0.15, "formation_energy_eV_per_atom": -0.264, "structure_is_from": "Alexandria"}, {"formula": "W", "share_of_atoms": 0.05}], "energy_above_that_mixture_meV_per_atom": 14}, "notes_on_the_results": {"notes": ["No lower state came from starting with parallel spins."]}, "run_times": {"relaxation_and_ground_state": ["The learned potential PET-MAD, first guess at the structure, which DFT may not use (10 atoms): 10 s on 4 vCPUs (Intel Xeon).", "r²SCAN single point, 5 runs (10 atoms): from 6 s (64 k-points, spin-polarised) to 13 s (676 k-points) on 4 vCPUs, summing to 51 s.", "r²SCAN relaxation (10 atoms, 242 k-points, 5 steps): 13 s on 4 vCPUs (AMD EPYC).", "r²SCAN relaxation (10 atoms, 676 k-points, 4 steps): 8 s on 16 vCPUs (AMD EPYC).", "r²SCAN single point with band energies (10 atoms, 288 k-points, bands at 177 k-points): 10 s on 16 vCPUs (AMD EPYC).", "r²SCAN single point with density of states (10 atoms, 162 k-points, 1,296-point k-mesh for the density of states): 13 s on 4 vCPUs (AMD EPYC).", "r²SCAN+SOC single point with density of states (10 atoms, 162 k-points, 1,296-point k-mesh for the density of states): 25 s on 16 vCPUs (Intel Xeon).", "Together these used 17 vCPU-minutes."]}}